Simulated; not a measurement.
{"formula": "Ba4Sb2O", "space_group": "I4/mmm", "property": "Seebeck coefficient against doping and temperature", "of": {"carriers": "holes"}, "method": {"name": "Boltzmann equation at a constant relaxation time, on HSE06's bands with spin–orbit coupling, as our own script fitted them to its levels and r²SCAN's", "program": "The DFT code and BoltzTraP2 26.3.1", "known_error": "In our tests on 16 doped crystals with gaps under 1 eV in r²SCAN, it missed 66 measured coefficients by 20 μV/K in the median, and nine in ten by under 70. Our checks add no k-points between the lines that a note describes, so a value can occasionally be off by several times what they show, above all where many bands cross near an edge, as in a supercell."}, "notes": ["Each mass is that of one parabolic band with as many holes and the same conductivity or Seebeck coefficient.", "While one sign of carrier conducts, the coefficient depends on how the relaxation time changes with energy, and not on its length. The second set of values has scattering in proportion to the density of states, which in doped crystals missed measurements by more, nearly always falling short, and sometimes had the wrong sign.", "The highest power factor is sought among the dopings of 10¹⁷ to 10²¹ per cm³ that give the coefficient the carriers' own sign, and leave the Fermi level within 0.5 eV of the gap.", "Doping only moves the Fermi level in the static crystal's bands, which is crude at 10²¹ per cm³. Phonon drag and polarons are left out, and whether the crystal can be so doped or so heated isn't calculated.", "The remaining notes are on the crystal's structure and ground state.", "Without spin–orbit coupling, a narrow gap in r²SCAN+rVV10 of a compound of Sb, Te, Hg or Tl can be too wide as well as too narrow.", "With spin–orbit coupling a gap in r²SCAN+rVV10 is usually too narrow, so it needn't be nearer the real one than the gap without."], "caution": "Some of these results are doubtful; see the notes after them.", "structure": {"cell": {"a": 5.247, "c": 18.236}, "sites": [["Ba", "4c", 0, 0.5, 0], ["Ba", "4e", 0, 0, 0.1704], ["Sb", "4e", 0, 0, 0.3623], ["O", "2a", 0, 0, 0]], "relaxed_in": "r²SCAN+rVV10", "starting_structure": "a calculated one from the Materials Project"}, "values": {"net_doping_per_cm3": [1e+18, 1e+19, 1e+20, 1e+21], "seebeck_coefficient_microvolt_per_K": {"300 K": [393, 206, 64, 25], "600 K": [492, 297, 127, 52], "900 K": [541, 363, 183, 79]}, "seebeck_coefficient_with_scattering_by_density_of_states_microvolt_per_K": {"300 K": [330, 146, 21, -20], "600 K": [423, 229, 58, -23], "900 K": [442, 284, 100, -16]}, "seebeck_coefficient_by_axis_microvolt_per_K": {"a": {"300 K": [394, 207, 64, 25], "600 K": [492, 297, 126, 52], "900 K": [542, 362, 182, 78]}, "c": {"300 K": [363, 172, 75, 8], "600 K": [495, 305, 183, 43], "900 K": [520, 405, 238, 91]}}, "conductivity_over_relaxation_time_1e18_per_ohm_m_s": {"300 K": [0.094, 0.9, 6.7, 24], "600 K": [0.072, 0.7, 5.6, 23], "900 K": [0.055, 0.53, 4.5, 22]}, "conductivity_over_relaxation_time_by_axis_1e18_per_ohm_m_s": {"a": {"300 K": [0.14, 1.3, 9.9, 34], "600 K": [0.11, 1.0, 8.2, 34], "900 K": [0.08, 0.77, 6.6, 32]}, "c": {"300 K": [0.0073, 0.065, 0.28, 3.4], "600 K": [0.0047, 0.045, 0.36, 3.1], "900 K": [0.0042, 0.039, 0.36, 2.8]}}, "undoped_seebeck_coefficient_microvolt_per_K": {"600 K": -132, "900 K": -141}, "undoped_seebeck_coefficient_with_scattering_by_density_of_states_microvolt_per_K": {"600 K": -465, "900 K": -364}, "undoped_seebeck_coefficient_by_axis_microvolt_per_K": {"a": {"600 K": -86, "900 K": -110}, "c": {"600 K": -718, "900 K": -513}}, "undoped_conductivity_over_relaxation_time_1e18_per_ohm_m_s": {"600 K": 0.00033, "900 K": 0.012}, "undoped_conductivity_over_relaxation_time_by_axis_1e18_per_ohm_m_s": {"a": {"600 K": 0.00046, "900 K": 0.017}, "c": {"600 K": 7.2e-05, "900 K": 0.0029}}, "undoped_carriers_of_each_sign_per_cm3": {"600 K": 1900000000000000.0, "900 K": 8.7e+16}, "fermi_level_below_the_valence_band_top_eV": {"300 K": [-0.05, 0.02, 0.14, 0.4], "600 K": [-0.17, -0.05, 0.11, 0.38], "900 K": [-0.32, -0.14, 0.06, 0.35]}, "conductivity_mass_in_electron_masses": {"300 K": [0.3, 0.31, 0.42, 1.2], "600 K": [0.39, 0.4, 0.5, 1.2], "900 K": [0.52, 0.53, 0.63, 1.3]}, "seebeck_mass_in_electron_masses": {"300 K": [0.46, 0.47, 0.47, 0.82], "600 K": [0.49, 0.5, 0.52, 0.88], "900 K": [0.56, 0.56, 0.59, 0.92]}, "highest_power_factor_over_relaxation_time_1e10_W_per_m_K2_s": {"300 K": 4.3, "600 K": 9.4, "900 K": 15}, "doping_at_that_power_factor_per_cm3": {"300 K": 3e+19, "600 K": 6e+19, "900 K": 2e+20}, "seebeck_coefficient_at_that_power_factor_microvolt_per_K": {"300 K": 142, "600 K": 162, "900 K": 152}, "gap_of_these_bands_eV": 0.95}, "ground_state": {"method": "r²SCAN+rVV10", "program": "dft", "energy_above_hull_meV_per_atom": 0, "magnetic_order": "none"}, "notes_on_the_results": {"notes": ["The bands are r²SCAN's, corrected by a fit to HSE06's own levels at 40 k-points. Near the edges the fit misses a point that is left out of it by about 3 meV, on average.", "The bands have a gap of 0.95 eV, against a gap of 0.75 eV in r²SCAN with spin–orbit coupling.", "Within 0.3 eV of their top, the valence bands have maxima at the zone-boundary point k = (0, 0, 1) (one valley) and at Γ (one valley, 0.18 eV lower). Here k is in the reciprocal axes of the conventional cell. Valleys with a barrier of under 15 meV between them count as one. Where two bands cross, the interpolation can make the crossing look like a valley.", "The sums count the calculated bands' states within 1.2 eV of the band edges, with BoltzTraP2's limit on the Fermi function's argument (fd._FD_XMAX) set to 60. For the second set, our script finds the mean squared velocity at each energy in bins of 0.005 meV, on up to eight randomly shifted k-meshes.", "BoltzTraP2 interpolated the bands from 171 k-points that symmetry leaves distinct, and misses further points near the edges by about 1 meV. The crystal's lattice planes lie up to 9.1 Å apart, so each k-point near a band edge was put on a line of 12 across the zone, at right angles to those planes. As a check, the sums were repeated with lines of half as many, and with a Fourier series that is smoother from one line to the next, each time with other random shifts. That changes the given tables of Seebeck coefficients and conductivities by 2% or less, with a coefficient's size taken as at least 86 μV/K and at most 500.", "The undoped crystal's own electrons and holes change the coefficient by 10 μV/K or more up to 10¹⁸ per cm³ at 900 K, and the second set's often at heavier doping and lower temperature too. Those values hang on the gap, and on giving electrons and holes the same relaxation time.", "The undoped values hang on the gap, and the coefficient above all on the assumption that electrons and holes have the same relaxation time. At 600 and 900 K they hold only for a perfect crystal, since a real one's defects can outnumber so few carriers. At 300 K so few carriers cross the gap that they aren't given.", "The values without an axis are for grains of all orientations side by side. It can conduct under 5% as well along c as it does at best, so the coefficient there is of little use, and a few carriers of the other sign can set it."]}, "run_times": {"this_property": ["r²SCAN single point, 2 runs (7 atoms): 7 s (36 k-points) and 10 s (147 k-points) on 4 vCPUs (AMD EPYC).", "r²SCAN single point with band energies, 4 runs (7 atoms, 36 k-points): from 7 s (bands at 12 k-points) to 15 s (bands at 50 k-points) on 4 vCPUs (AMD EPYC), summing to 37 s.", "r²SCAN+SOC single point with band energies, 4 runs (7 atoms, 36 k-points): from 9 s (bands at 20 k-points) to 47 s (bands at 95 k-points) on 16 vCPUs, summing to 80 s.", "r²SCAN+SOC single point with band energies, 5 runs (7 atoms, 36 k-points): from 11 s (bands at 6 k-points) to 19 s (bands at 7 k-points) on 4 vCPUs (AMD EPYC), summing to 78 s.", "Gaussian-process model of a hybrid's correction to the bands, 3 runs: 1 s each on 4 vCPUs (AMD EPYC), summing to 3 s.", "HSE06+SOC single point with band energies, 2 runs (7 atoms, 25 k-points, light settings): 1.7 min (bands at 15 k-points) and 1.8 min (bands at 19 k-points) on 16 vCPUs (AMD EPYC).", "BoltzTraP2, band interpolation and Boltzmann transport, 3 runs (7 atoms, 11 bands): from 16 s (171 irreducible k-points) to 19 s (122 irreducible k-points) on 4 vCPUs (Intel Xeon), summing to 52 s.", "BoltzTraP2, band interpolation and search for valleys (7 atoms, 11 bands, 82 irreducible k-points): 4 s on 4 vCPUs (Intel Xeon).", "Together these used 90 vCPU-minutes."]}}